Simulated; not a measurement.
{"material": "amorphous B₃₆Ge₃₄Si₃₀ oxide", "family": "silicate glasses and oxynitrides", "design": {"base": "Si", "second": "B", "second_percent": 36, "third": "Ge", "third_percent": 34, "fourth": null, "fourth_percent": 0, "nitrogen": 0}, "nominal_atomic_percent": {"B": 12.77, "Ge": 12.06, "O": 64.54, "Si": 10.64}, "method": "One cell of this glass, which learned potentials quenched from the melt and DFT then relaxed. One cell's values scatter about the glass's. Springs kept the hot anions from pairing. So fast a quench leaves more disorder than a real glass has, and the composition may really crystallise or unmix. VASP then calculated the cells in r²SCAN+rVV10 at one k-point, without spin. A learned potential proposes how the ions follow a strain or a field, and directions in which it slides are pinned. That can leave one cell's modulus a fifth too high. The moduli are Voigt's averages, an upper bound. Neighbours are counted within 1.32 times the cation's usual distance to its three nearest anions, and their means are over the cations. The mean bond length averages each kind of bond's median. The formation energy is from the elements' crystals and molecules, with no correction. The electrons' responses are plain r²SCAN's. The spectrum is of independent electrons on a finer mesh, with the empty bands raised by HSE06's shift. Tauc's line is fitted where α is 30,000 to 200,000 per cm, and no gap is given where it ends well below the cells' lowest transitions. The index is at 633 nm, from ε∞ in a finite field, with that spectrum's dispersion.", "check_against_measurements": {"summary": "Against measurements on dense films and bulk glasses of oxides and oxynitrides, this method's mean error, and its root-mean-square error in a change, were: density 1% low and 5% (45 cases); Young's modulus 18% low and 21% (29 cases); index 1% high and 3% (34 cases); dielectric constant κ 3% low and 37% (76 cases); Tauc gap 13% low and 23% (31 cases, and 1 with no value). Over amorphous materials of all sorts, they were 1% high and 2% for 50 bond lengths, and 1% high and 13% for 53 coordination numbers. No formation energy or thermal conductivity was compared.", "properties": {"density": {"bar": "met", "least_change_taken_as_resolved": "12%"}, "Young's modulus": {"bar": "missed, with an error in a change of 21% (23% among films), against a bar of 11% and 64% for predicting no change", "least_change_taken_as_resolved": "26%"}, "refractive index": {"bar": "missed, with an error in a change of 4.1% among films, against a bar of 3.5% and 19% for predicting no change", "least_change_taken_as_resolved": "7%"}, "dielectric constant κ": {"bar": "missed, with an error in a change of 37% (45% among films), against a bar of 15% and 90% for predicting no change", "least_change_taken_as_resolved": "57%"}, "Tauc gap": {"bar": "missed, with an error in a change of 23%, against a bar of 9% and 39% for predicting no change", "least_change_taken_as_resolved": "26%"}, "mean bond length": {"bar": "missed, with an error in a change of 2.7% among films, against a bar of 2% and 22% for predicting no change", "least_change_taken_as_resolved": "4%"}, "mean coordination number": {"bar": "missed, with an error in a change of 13% (15% among films), against a bar of 10% and 69% for predicting no change", "least_change_taken_as_resolved": "17%"}}}, "atoms_in_the_cell": {"B": 14, "Ge": 12, "O": 65, "Si": 10}, "density_g_per_cm3": 2.572, "youngs_modulus_gpa": 34.202, "mean_coordination": 3.611, "mean_bond_length_angstrom": 1.587, "formation_energy_ev_per_atom": -2.347, "static_dielectric_constant": 3.992, "refractive_index": 1.502, "tauc_gap_ev": 6.202, "bulk_modulus_gpa": 19.998, "shear_modulus_gpa": 14.076, "electronic_dielectric_constant": 2.227, "hse06_gap_between_levels_at_gamma_ev": 6.075, "failures": [], "structure_from_the_learned_potential": {"cubic_cell_side_angstrom": 11.475, "positions_angstrom": {"B": [[9.595, 2.256, 1.236], [8.942, 6.142, 7.599], [2.326, 11.43, 6.085], [3.733, 1.844, 1.659], [6.9, 0.224, 6.338], [7.339, 5.243, 9.136], [11.131, 6.474, 6.465], [9.628, 6.132, 3.625], [8.002, 0.811, 3.977], [1.33, 1.748, 4.804], [5.633, 7.48, 1.805], [4.901, 7.941, 11.007], [0.884, 10.824, 10.952], [3.19, 9.043, 6.589]], "Ge": [[10.154, 1.751, 5.366], [3.212, 2.989, 10.819], [2.234, 8.413, 10.896], [3.068, 3.71, 3.633], [7.711, 7.198, 5.39], [5.198, 4.853, 9.29], [11.231, 1.574, 9.397], [2.33, 2.158, 7.746], [10.237, 6.314, 1.003], [8.158, 4.46, 2.116], [5.716, 5.394, 3.756], [5.528, 9.595, 5.314]], "O": [[3.853, 1.676, 0.306], [3.007, 0.747, 6.977], [2.574, 8.428, 7.626], [2.088, 10.17, 10.899], [0.241, 6.1, 5.286], [4.408, 5.133, 7.765], [2.42, 3.657, 6.853], [7.614, 0.226, 2.808], [3.23, 2.349, 9.204], [10.063, 5.768, 6.907], [8.103, 7.103, 7.087], [4.373, 8.552, 6.113], [6.565, 8.491, 1.778], [8.619, 5.501, 8.753], [3.548, 3.143, 2.062], [10.303, 7.948, 0.458], [9.436, 10.0, 1.95], [8.405, 2.865, 1.504], [10.785, 2.946, 1.197], [0.623, 1.838, 7.902], [0.814, 0.597, 10.379], [11.335, 5.323, 0.099], [6.748, 3.989, 8.996], [4.488, 4.357, 4.411], [2.033, 7.775, 1.044], [9.528, 0.922, 0.967], [4.944, 10.426, 1.2], [7.001, 8.724, 4.992], [9.682, 0.916, 8.968], [5.011, 10.372, 3.86], [4.942, 7.154, 0.668], [8.606, 5.648, 0.895], [1.967, 7.56, 3.756], [5.835, 8.912, 10.771], [9.34, 2.559, 6.736], [11.268, 10.291, 0.084], [1.685, 3.459, 0.018], [1.864, 4.958, 3.528], [2.806, 9.79, 2.607], [5.266, 6.899, 2.993], [9.164, 1.549, 3.936], [2.789, 6.034, 5.782], [0.298, 9.116, 2.436], [6.389, 6.167, 9.579], [7.243, 0.696, 5.093], [0.148, 2.431, 4.727], [10.006, 0.245, 6.332], [1.947, 5.895, 8.241], [3.76, 0.806, 2.533], [0.152, 7.505, 7.229], [4.216, 4.422, 10.654], [7.568, 0.604, 7.468], [8.997, 4.9, 3.598], [6.47, 4.453, 2.485], [1.348, 0.462, 5.268], [1.056, 7.868, 9.724], [3.765, 7.881, 10.243], [2.515, 2.3, 4.468], [10.629, 6.397, 2.716], [5.872, 10.831, 6.494], [2.615, 10.118, 5.968], [6.666, 5.817, 5.145], [7.472, 10.702, 0.423], [10.953, 3.143, 10.09], [9.187, 7.136, 4.435]], "Si": [[6.266, 9.67, 0.661], [2.916, 5.17, 7.158], [10.705, 9.314, 1.248], [1.802, 8.541, 2.476], [0.1, 3.724, 11.47], [9.109, 1.075, 7.461], [4.133, 10.702, 2.562], [8.517, 11.254, 1.532], [1.438, 7.443, 8.212], [1.701, 6.193, 4.573]]}}, "structure_relaxed_by_dft": {"cubic_cell_side_angstrom": 11.48, "positions_angstrom": {"B": [[9.584, 2.275, 1.235], [8.938, 6.139, 7.623], [2.332, 11.431, 6.097], [3.734, 1.827, 1.655], [6.892, 0.204, 6.343], [7.34, 5.267, 9.172], [11.128, 6.463, 6.47], [9.645, 6.139, 3.63], [7.996, 0.808, 3.974], [1.326, 1.743, 4.809], [5.642, 7.491, 1.822], [4.917, 7.92, 11.013], [0.898, 10.824, 10.931], [3.197, 9.031, 6.591]], "Ge": [[10.142, 1.774, 5.373], [3.213, 2.999, 10.834], [2.243, 8.397, 10.897], [3.069, 3.7, 3.631], [7.718, 7.197, 5.403], [5.19, 4.863, 9.304], [11.233, 1.585, 9.399], [2.337, 2.176, 7.752], [10.257, 6.331, 1.005], [8.159, 4.483, 2.108], [5.708, 5.411, 3.761], [5.528, 9.58, 5.313]], "O": [[3.842, 1.662, 0.296], [3.002, 0.751, 6.995], [2.57, 8.421, 7.628], [2.102, 10.158, 10.881], [0.234, 6.087, 5.286], [4.418, 5.147, 7.77], [2.442, 3.659, 6.831], [7.621, 0.23, 2.794], [3.245, 2.393, 9.203], [10.055, 5.769, 6.921], [8.082, 7.086, 7.106], [4.375, 8.525, 6.103], [6.588, 8.494, 1.776], [8.625, 5.526, 8.801], [3.538, 3.133, 2.054], [10.321, 7.967, 0.458], [9.451, 10.024, 1.942], [8.389, 2.88, 1.502], [10.773, 2.976, 1.214], [0.622, 1.888, 7.911], [0.836, 0.588, 10.341], [11.353, 5.335, 0.099], [6.747, 4.006, 9.021], [4.492, 4.348, 4.407], [2.023, 7.772, 1.043], [9.522, 0.942, 0.952], [4.959, 10.413, 1.196], [7.016, 8.731, 4.999], [9.686, 0.919, 8.97], [5.024, 10.366, 3.859], [4.949, 7.147, 0.686], [8.62, 5.676, 0.891], [1.953, 7.553, 3.751], [5.852, 8.892, 10.772], [9.328, 2.576, 6.749], [11.288, 10.309, 0.076], [1.67, 3.442, 0.012], [1.861, 4.947, 3.525], [2.825, 9.774, 2.604], [5.269, 6.938, 3.025], [9.148, 1.572, 3.942], [2.793, 6.038, 5.771], [0.308, 9.142, 2.433], [6.372, 6.187, 9.616], [7.24, 0.644, 5.086], [0.144, 2.433, 4.737], [10.0, 0.262, 6.33], [1.947, 5.883, 8.234], [3.771, 0.792, 2.532], [0.151, 7.492, 7.234], [4.214, 4.439, 10.684], [7.562, 0.6, 7.467], [9.01, 4.904, 3.591], [6.463, 4.512, 2.459], [1.348, 0.456, 5.281], [1.064, 7.851, 9.731], [3.774, 7.855, 10.252], [2.515, 2.291, 4.466], [10.649, 6.411, 2.72], [5.861, 10.812, 6.505], [2.641, 10.123, 5.982], [6.672, 5.814, 5.147], [7.484, 10.704, 0.405], [10.929, 3.139, 10.115], [9.197, 7.139, 4.447]], "Si": [[6.283, 9.666, 0.649], [2.927, 5.174, 7.148], [10.721, 9.336, 1.242], [1.803, 8.54, 2.479], [0.09, 3.732, 0.003], [9.101, 1.084, 7.467], [4.147, 10.693, 2.559], [8.522, 11.267, 1.516], [1.437, 7.434, 8.212], [1.693, 6.185, 4.569]]}}, "run_times": ["melt and quench on the learned potential PET-MAD-S 1.6 (with VASP's single points, to correct its pressure), 6 runs (96 to 104 atoms): 3,520 to 12,433 s each on 4 vCPUs (Intel Xeon).", "r²SCAN+rVV10 relaxation in VASP, 6 runs (96 to 104 atoms): 685 to 949 s each on 16 vCPUs (AMD EPYC).", "r²SCAN response to a field in VASP, 4 runs (96 to 101 atoms): 1,964 to 2,367 s each on 16 vCPUs (AMD EPYC).", "r²SCAN response to a field in VASP (again, by damped steps, as the Born charges had missed their sum rule), 2 runs (99 to 101 atoms): 1,619 to 2,868 s each on 16 vCPUs (AMD EPYC, Intel Xeon).", "r²SCAN+rVV10 force constants in VASP, 4 runs (96 to 101 atoms): 985 to 2,125 s each on 16 vCPUs (AMD EPYC, Intel Xeon).", "r²SCAN+rVV10 elastic constants in VASP, 6 runs (96 to 104 atoms): 1,747 to 3,915 s each on 16 vCPUs (AMD EPYC).", "HSE06 levels in VASP, 4 runs (96 to 101 atoms): 226 to 349 s each on 16 vCPUs (AMD EPYC).", "r²SCAN optical spectrum in VASP, 4 runs (96 to 101 atoms): 494 to 991 s each on 16 vCPUs (AMD EPYC)."]}